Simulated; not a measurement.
{"formula": "C2H12ClNNa2O8P2", "space_group": "P2_1/m", "property": "relaxed structure and formation energy", "method": {"name": "r²SCAN+rVV10", "program": "dft", "known_error": "On molecular and organic crystals with hydrogen in our tests, none with a Hubbard U, it put 14 formation energies 0.1 eV per atom below their measured enthalpies, and made volumes 5% too small, on average. Its competing phases and elements may have used one too. Put on one zero, their energies agreed within 0.13 meV per atom in nine of ten, but about one magnetic run in fifty ended in another state."}, "notes": ["The hull is built from a list of measured and predicted phases of these elements, in the same method. Most of those were relaxed by a learned potential and then loosely by DFT, which in a few left the potential's cell as it was.", "The formation energy leaves out zero-point energy, which matters with so much hydrogen, and in our tests those of compounds rich in N–H bonds lay 0.06 to 0.19 eV per atom below their measured enthalpies.", "An organic compound can lie far above the hull and still keep, since its bonds change only over high barriers.", "The groups are judged by their atoms' distances, and leave out bonds to metals.", "A label such as Na1 counts that element's sites, in the structure's order.", "Our list of phases has no other structure of this formula, so none was compared.", "The gap in r²SCAN+rVV10 is typically 20 to 30% too narrow, by our tests."], "values": {"formation_energy_eV_per_atom": -1.238, "energy_above_hull_meV_per_atom": 76, "cohesive_energy_eV_per_atom": 4.16, "band_gap_eV": 5.99, "gap_is_direct": true, "least_direct_gap_eV": 5.99, "density_g_per_cm3": 1.93, "volume_Å3_per_atom": 9.87, "magnetic_order": "none", "covalent_groups_of_non_metals_per_formula_unit": {"C2H8NO6P2": 1, "H2O": 2}, "dimensions_of_bonding": 2, "is_polar": false, "nearest_neighbours_Å": {"O–H": 0.97, "N–H": 1.04, "C–H": 1.09, "C–N": 1.5, "P–O": 1.5, "H–Cl": 2.13, "Na–O": 2.33}, "neighbours": {"Na1 and Na2": "4 O at 2.33 to 2.38 Å and 2 Cl at 2.67 to 2.79 Å [NaO₄Cl₂ octahedron, angles 82 to 109°]", "C1": "1 N at 1.50 Å, 1 C at 1.53 Å (N–C–C 108°) and 2 P at 1.85 Å", "C2": "3 H at 1.09 Å and 1 C at 1.53 Å", "P": "3 O (1 at 1.50, 1 at 1.51 and 1 at 1.58 Å) and 1 C at 1.85 Å", "O1": "1 H at 1.02 Å and 1 P at 1.58 Å", "O2": "2 H at 0.97 and 0.98 Å (106° apart) and 2 Na at 2.33 and 2.35 Å (Na–O–Na 85°)", "O3": "1 P at 1.50 Å and 2 Na at 2.38 Å", "O4": "1 H at 1.49 Å (bonded to another atom) and 1 P at 1.51 Å", "N": "3 H (2 at 1.04 and 1 at 1.05 Å) and 1 C at 1.50 Å", "H1 and H5": "1 C at 1.09 Å", "H2": "1 N at 1.05 Å, facing 1 Cl at 2.13 Å (N–H···Cl 174°)", "H3": "1 N at 1.04 Å, facing 1 O at 1.80 Å (N–H···O 156°)", "H4 and H7": "1 O at 0.97 to 0.98 Å, facing 1 O at 1.88 to 1.97 Å (O–H···O 154 to 174°)", "H6": "1 O at 1.02 Å, facing 1 O at 1.49 Å (O–H···O 179°)", "Cl": "1 H at 2.13 Å (bonded to another atom) and 4 Na (1 at 2.67, 2 at 2.75 and 1 at 2.79 Å)"}, "shortest_distances_of_other_pairs_Å": {"Na–Na": 3.15}, "lowest_mixture_of_other_formulas": [{"formula": "NaH2PO4", "space_group": "P2_1/c", "share_of_atoms": 0.571, "formation_energy_eV_per_atom": -1.955, "structure_is_from": "the Materials Project"}, {"formula": "NH4Cl", "space_group": "P-43m", "share_of_atoms": 0.214, "formation_energy_eV_per_atom": -0.706, "structure_is_from": "the Materials Project"}, {"formula": "CH4", "space_group": "I-43m", "share_of_atoms": 0.179, "formation_energy_eV_per_atom": -0.258, "structure_is_from": "the Materials Project"}, {"formula": "C", "share_of_atoms": 0.036}], "energy_above_that_mixture_meV_per_atom": 76}, "measured": ["Measured at 298 K: a = 5.538 Å, b = 10.504 Å, c = 10.210 Å and β = 104.08° (Rukiah and Assaad, Acta Crystallographica E, 2012; COD 2234837). The relaxed volume is 4.1% smaller. In the measured cell, the relaxed fractional coordinates put every atom but H within 0.08 Å of its measured place, and every H within 0.30 Å. A measured place of H is often rough, above all where it was found with X-rays, which hardly see H and put it too near the atom that it is bonded to.", "Measured: volume 10.29 Å³/atom (298 K, diffraction)."], "structure": {"cell": {"a": 5.454, "b": 10.269, "c": 10.202, "beta": 104.71}, "sites": [["Na", "2a", 0, 0, 0], ["Na", "2e", 0.3293, 0.25, 0.9916], ["C", "2e", 0.2373, 0.25, 0.3669], ["C", "2e", 0.2625, 0.25, 0.52], ["P", "4f", 0.3741, 0.0987, 0.317], ["O", "4f", 0.2025, 0.5102, 0.3581], ["O", "4f", 0.2434, 0.0636, 0.8537], ["O", "4f", 0.3381, 0.0953, 0.1665], ["O", "4f", 0.3546, 0.5885, 0.5992], ["N", "2e", 0.9602, 0.25, 0.296], ["H", "2e", 0.4614, 0.25, 0.5759], ["H", "2e", 0.9253, 0.25, 0.1903], ["H", "4f", 0.1308, 0.6707, 0.6736], ["H", "4f", 0.1241, 0.0577, 0.7655], ["H", "4f", 0.1722, 0.1638, 0.5494], ["H", "4f", 0.265, 0.5429, 0.4558], ["H", "4f", 0.3933, 0.0144, 0.8476], ["Cl", "2e", 0.8106, 0.25, 0.9749]], "relaxed_in": "r²SCAN+rVV10", "before_relaxation": {"source": "a measured one from the Crystallography Open Database", "space_group": "P2_1/m", "cell": {"a": 5.538, "b": 10.504, "c": 10.21, "beta": 104.08}, "sites": [["Na", "2a", 0, 0, 0], ["Na", "2e", 0.3276, 0.25, 0.9958], ["C", "2e", 0.241, 0.25, 0.372], ["C", "2e", 0.2641, 0.25, 0.525], ["P", "4f", 0.3705, 0.1011, 0.3195], ["O", "4f", 0.2013, 0.5041, 0.3603], ["O", "4f", 0.2455, 0.0669, 0.8522], ["O", "4f", 0.3276, 0.0974, 0.1692], ["O", "4f", 0.3644, 0.5911, 0.5983], ["N", "2e", 0.9679, 0.25, 0.3023], ["H", "2e", 0.4387, 0.25, 0.5726], ["H", "2e", 0.924, 0.25, 0.2145], ["H", "4f", 0.108, 0.685, 0.673], ["H", "4f", 0.163, 0.077, 0.7745], ["H", "4f", 0.185, 0.1743, 0.5494], ["H", "4f", 0.248, 0.54, 0.4334], ["H", "4f", 0.368, 0.021, 0.861], ["Cl", "2e", 0.8074, 0.25, 0.978]]}}, "notes_on_the_results": {"notes": ["DFT reaches this structure both by itself and after a learned potential has taken the relaxation's first steps. No distortion of lower symmetry was looked for, except any that an order of spins or orbitals brings, so the crystal may be unstable against one.", "Through its 4 O and 2 Cl, each Na shares faces with 2 Na, and corners with 4 Na (Na–Cl–Na 110 to 173°) and 2 P. Through its 3 O, P shares corners with 2 Na. That count leaves out C and N.", "The strongest bonds, judged by their lengths, form layers, and the shortest contact between those is O–H at 1.49 Å. Between atoms other than H it is O–O at 2.52 Å.", "The formation energy is relative to bcc Na, graphite, black P (measured enthalpies usually start from red P or else from white P, which lies higher), O₂ molecules, N₂ molecules, H₂ molecules and Cl₂ molecules.", "The relaxed crystal is itself among the listed phases, and the Materials Project or the COD lists a sample in its space group.", "No moments survive from a start with parallel spins.", "The band gap is direct, at Γ."]}, "run_times": {"relaxation_and_ground_state": ["The learned potential PET-MAD, first guess at the structure, which DFT may not use (56 atoms): 37 s on 4 vCPUs (AMD EPYC).", "r²SCAN+rVV10 single point, 2 runs (56 atoms, 20 k-points, spin-polarised): 15 to 18 s each on 16 vCPUs (AMD EPYC).", "r²SCAN+rVV10 relaxation, 4 runs (56 atoms): from 19 s (12 k-points, 9 steps) to 34 s (20 k-points, 12 steps) on 16 vCPUs (AMD EPYC), summing to 1.8 min.", "r²SCAN+rVV10 single point with band energies, 2 runs (56 atoms, 20 k-points): 12 s (bands at 5 k-points) and 24 s (bands at 54 k-points) on 16 vCPUs (AMD EPYC).", "Together these used 49 vCPU-minutes."]}}